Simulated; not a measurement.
{"film": "amorphous InGaZnO₄", "defect": "one added H", "method": "Plane-wave PAW DFT in VASP 6.6.1, with the potentials In_d, Ga_d_GW, Zn, O and H, at 450 eV, in a periodic amorphous cell of about 72 metal atoms, made self-consistent at the one k-point (¼, ¼, ¼). Each run begins with a rough one in PBEsol, which in a charged cell gives a BRMIX warning, as it starts from neutral atoms. Every run is a single point at a structure that r²SCAN relaxed in our DFT code, in a cell that a learned potential had quenched. A defect's structure is a minimum from a search about one site. It needn't be the lowest there, nor its charge the stable one. The cell has one defect for about 100 O, and a uniform background cancels any charge. Its O are matched to the perfect film's by the least movement, which also names any vacant site, and a distance from the defect is from the nearest of that site and its H. r²SCAN and LAK are meta-GGAs, and HSE06 is a screened hybrid. A shift is a core electron's binding energy, as XPS sees it, less its element's mean in the perfect cell. An initial-state shift has no hole, and is that of the depth of r²SCAN's 1s level, for the metals too. A shift with the hole comes from the cost in total energy of taking an electron from one atom's O 1s, In 3d, Ga 2p or Zn 2p shell and out of the cell, while the valence electrons relax, without spin, and the atoms and the other core electrons are held. That cost less the 1s level's depth is set against its mean over eight O, or two atoms of that metal, drawn at random from the perfect cell, and the difference is added to the initial-state shift. A defect's cell is aligned with the perfect one on the levels of the half of the atoms that lie furthest from the defect. The atoms described are any hydroxyl's O, the nearest metal to any H on metal and, where electrons are trapped, the nearby metal or pair of metals whose spheres gain most s electrons in r²SCAN. Beside an H, those must also match the metals that hold the electrons in our DFT code. If that leaves no O or no metal, the most changed one is added, which is that within 4 Å whose 1s level the defect moves most, up or down. In, Ga and Zn count as bonded to O within 2.65, 2.35 and 2.5 Å, and to H within 2.45, 2.2 and 2.25, and H to O within 1.3.", "film's_making": "The film is modelled by 8 cubic, periodic and stoichiometric cells of 168 atoms, with no surface and no hydrogen of their own. A learned potential cooled each from a melt, at 10 K/ps from 1,900 to 700 K, at no pressure. r²SCAN relaxed the cells to zero pressure, though a cube keeps a shear stress of about 1 GPa, and aged them: it put a vacancy (neutral, and +2) or a proton at each O, or a hydride beside each metal atom, relaxed, undid that and relaxed again, and kept any form that was over 0.04 eV lower with no O–O or metal–metal bond. A wider search can still find lower ones. A sputtered or ALD film isn't made so, and its structure may differ.", "known_errors": "An initial-state shift can have the wrong sign beside a defect: in our first 450 or so defects, r²SCAN's hole added 0.4 to 1.0 eV at a hydroxyl, and took 0.3 to 1.0 eV from a metal with trapped electrons, 0.2 ± 0.1 from a hydride's metal and 0.1 ± 0.2 from an O beside a vacancy. Beside a charged defect that was alone, with no free carriers, the shifts would be roughly 0.2 eV higher for each positive charge and lower for each negative one, which can be 100% of them, and that isn't added. The few drawn atoms leave the zero of the shifts with a hole unsure by about 0.04 eV, or 8% of a shift of 0.5 eV. In five defects' cells, a cutoff of 600 eV or four k-points moved r²SCAN's shifts by at most 0.01 eV, or 2% of their mean size. Between gases, such shifts were within about 5% of those of PySCF with all electrons, though each metal had only two or three gases. No larger cell was tried, and no second code has repeated a film.", "lab_check": "Against hydroxyls' measured O 1s shifts in eight crystalline hydroxides and oxyhydroxides, r²SCAN's were 14% (0.16 eV) off on average, mostly too small, which passes our bar of 25%. LAK's and HSE06's were 12% off. In amorphous InGaZnO₄, ZnGa₂O₄ and ZnAl₂O₄, seven separations of O 1s from a metal's line, less the same in that metal's own oxide, were 92% (0.23 eV) off in r²SCAN, which misses that bar, though the sources themselves scatter by 0.1 to 0.3 eV. The shifts of metal–metal bonds in GaSe and InSe had the right sign and were 33% too small, but are too few for a test. No shift at a vacancy or a hydride was checked.", "series": "XPS shifts: added H atoms in amorphous InGaZnO₄", "cell": {"name": "cell 5, site 152", "atoms_with_no_defect": "In24 Ga24 Zn24 O96", "side_Å": 12.84, "film's_density_g/cm³": 5.84}, "charge": "−1", "hydrogen_is": "a hydroxyl", "atoms_within_4_Å_of_the_defect_or_described_below,_by_their_numbers_in_this_cell,_xyz_in_Å": "H 168: 0.00 0.00 0.00; O 155: -0.71 0.12 -0.66; O 146: 0.38 0.90 1.83; O 140: 1.49 -1.73 -0.09; Ga 47: -0.15 -0.11 -2.47; Ga 24: -0.63 2.36 1.09; In 12: -2.62 -0.52 0.25; Zn 65: 0.18 -2.51 1.01; O 143: -1.39 -1.71 1.72; Ga 39: 2.61 -0.48 -0.97; O 114: 1.62 0.41 -2.41; O 135: -2.26 1.13 1.52; O 86: 2.79 1.10 -0.01; In 1: -1.10 -0.06 3.01; O 118: -0.19 -1.95 -2.80; O 124: -1.60 3.13 -0.41; O 147: -1.44 1.02 -3.12; O 152: 0.87 3.50 0.56; In 6: 2.18 2.78 -1.01; O 92: -2.83 -2.02 -1.25; In 11: 2.17 0.98 2.89; In 8: -2.77 2.09 -1.82; In 21: 5.05 -1.50 -1.69", "about_this_form": ["In r²SCAN this form's highest filled level lies over the conduction edge or within 0.3 eV of it, so in a larger cell the band may take its electrons.", "Its H is bonded as at charge +1, and metals nearby trap the two further electrons. Except in Ga-rich films with no In, such forms nearly always lie over their site's form at +1 in HSE06, even with the Fermi level at the conduction edge.", "The film doesn't go back once this defect is undone, so its changes include a lasting rearrangement."], "atoms": [{"line": "O 1s of atom 155", "is": "a hydroxyl's O", "neighbours_(and_how_many_O_each_metal_has)": "Ga at 1.91 Å (4 O), In at 2.21 Å (6 O); H at 0.974 Å", "from_the_defect_Å": 0.97, "in_the_perfect_film": "Ga at 1.89 Å (4 O), Ga at 1.90 Å (4 O), In at 2.28 Å (6 O)", "moved_from_there_Å": 0.29, "initial-state_shift_in_r²SCAN_eV": 0.93, "of_which_the_change_from_the_perfect_film_eV": 0.69, "shift_with_the_hole_eV": {"r²SCAN": 1.61, "LAK": 1.76, "HSE06": 1.64}}, {"line": "Ga 2p of atom 39", "is": "a metal with a share of the trapped electrons", "neighbours": "O at 1.86, 1.89 and 1.96 Å; nearest metal In at 2.74 Å", "from_the_defect_Å": 2.82, "in_the_perfect_film": "O at 1.81, 1.82, 1.89 and 1.92 Å; nearest metal Ga at 3.10 Å", "moved_from_there_Å": 1.95, "s_electrons_gained_in_r²SCAN": 0.12, "initial-state_shift_in_r²SCAN_eV": -0.03, "of_which_the_change_from_the_perfect_film_eV": -0.07, "shift_with_the_hole_eV": {"r²SCAN": -0.68, "LAK": -0.75, "HSE06": -0.75}}, {"line": "In 3d of atom 21", "is": "a metal with a share of the trapped electrons", "neighbours": "O at 2.13, 2.15, 2.17 and 2.22 Å; nearest metal Ga at 2.74 Å", "from_the_defect_Å": 5.53, "in_the_perfect_film": "O at 2.05, 2.08, 2.12, 2.16 and 2.20 Å; nearest metal Zn at 2.96 Å", "moved_from_there_Å": 0.53, "s_electrons_gained_in_r²SCAN": 0.06, "initial-state_shift_in_r²SCAN_eV": 0.03, "of_which_the_change_from_the_perfect_film_eV": 0.22, "shift_with_the_hole_eV": {"r²SCAN": -0.51, "LAK": -0.55, "HSE06": -0.59}}], "other_atoms_within_4_Å": {"columns": "the atom (and its neighbours), its distance from the defect in Å, its initial-state shift in r²SCAN, and the change in that from the perfect film, in eV", "rows": ["O 146 (In2Ga, was In2Ga2) 2.08 0.04 -0.58", "O 140 (InGaZn) 2.29 0.00 -0.04", "Ga 47 (4 O) 2.48 0.37 0.29", "Ga 24 (5 O) 2.67 0.30 -0.13", "In 12 (6 O) 2.68 -0.13 -0.01", "Zn 65 (3 O, was 4 O) 2.71 1.14 0.40", "O 143 (In2GaZn) 2.80 0.94 0.25", "O 114 (InGa2, was In2Ga) 2.94 0.28 0.86", "O 135 (In3Ga) 2.95 0.06 -0.19", "O 86 (InGaZn) 3.00 -0.37 -0.02", "In 1 (5 O) 3.21 0.08 -0.18", "O 118 (Ga2Zn) 3.42 0.60 0.09", "O 124 (In2Ga2) 3.54 0.51 0.00", "O 147 (In2Ga, was In3Ga) 3.59 0.10 -0.35", "O 152 (InGaZn) 3.65 -0.04 0.18", "In 6 (5 O, was 6 O) 3.67 0.01 0.22", "O 92 (In3Ga) 3.70 0.15 -0.04", "In 11 (5 O) 3.74 0.10 -0.01", "In 8 (5 O) 3.92 0.19 0.04"]}, "initial-state_shifts_in_r²SCAN_of_the_cell's_95_O_other_than_a_hydroxyl's": {"mean_change_from_the_perfect_film_of_the_11_within_4_Å_eV": 0.02, "greatest_eV": {"here": 0.94, "at_the_same_sites_in_the_perfect_film": 0.68}, "number_over_+0.8_eV": {"here": 1, "at_the_same_sites_in_the_perfect_film": 0}}, "rough_addition_to_the_shifts_beside_the_defect_if_it_were_alone,_with_no_background_or_free_carriers,_as_a_point_charge_in_the_film's_calculated_static_permittivity_eV": -0.2, "mean_seconds_for_one_hole_on_16_vCPUs,_with_the_last_two_starting_from_r²SCAN's_orbitals": {"the start in PBEsol": 239, "r²SCAN": 367, "LAK": 394, "HSE06": 2526}, "run_times": ["r²SCAN ground state, with core levels and field gradients, in VASP, 2 runs (168 to 169 atoms): 475 to 502 s each on 16 vCPUs (AMD EPYC, Intel Xeon).", "single points with a core hole in r²SCAN, then LAK, then HSE06, in VASP, 3 runs (169 atoms): 3,188 to 3,890 s each on 16 vCPUs (AMD EPYC, Intel Xeon).", "LAK ground state, with core levels and field gradients, in VASP (169 atoms): 1,029 s on 16 vCPUs (AMD EPYC).", "HSE06 ground state, with core levels and field gradients, in VASP (169 atoms): 3,805 s on 16 vCPUs (AMD EPYC)."]}